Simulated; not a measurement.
{"formula": "TaMn3", "space_group": "P3m1", "property": "orbital make-up of the electronic states", "method": {"name": "r²SCAN, with Löwdin's projections of the states", "program": "our DFT code", "known_error": "In our tests on 61 crystals, our DFT code and VASP agreed within 0.05 eV on a centre and 1 point on a share nine times in ten, but another choice of orbitals often changes a share by 10 to 60% of itself, and typically moves a centre by 0.1 eV, or by 0.3 for an early metal's d and 0.7 for a metal's p."}, "notes": ["Our DFT code projects the states on free atoms' orbitals, made orthogonal by Löwdin's method, and our own script averages over energy, so counts and shares are approximate.", "A shell's centre is the mean energy of the middle 80% of its filled states, over all its element's atoms, and its marks are the means around their 10% and 90% points. Its count includes its share of the bonds, so a formally empty shell has one too.", "Energies are from the Fermi level, and states are counted down to −12 eV, or −17 for Ta 5d. A shell may have gaps between its marks, so its centre is a mean and needn't be a level. Weight in a distant band can pull a mark far out, and the centre too.", "Densities of states are of both spins, and are converged to about 5%, except beside narrow peaks and in dips. Those at the Fermi level are averaged over about 0.1 eV, so beside a steep edge they take in its tail.", "The rest of the states lies in shells that aren't named, such as most elements' outer s, or in no orbital, as between the atoms. Most metals' empty p shells aren't projected on, so their neighbours' counts and shares take in part of that weight.", "These states are calculated without spin–orbit coupling, which would split Ta 5d.", "The remaining notes are on the crystal's structure and ground state.", "r²SCAN can give a metal moments that are too large, or that the real one lacks, and can choose the wrong order.", "r²SCAN's large moments on Mn made several metals' volumes over 5% too large in our tests."], "caution": "The crystal's structure or ground state is in some doubt; see the notes after the results.", "structure": {"cell": {"a": 4.95, "c": 7.933}, "sites": [["Ta", "1a", 0, 0, 0], ["Ta", "1a", 0, 0, 0.3623], ["Ta", "1b", "1/3", "2/3", 0.5069], ["Mn", "1b", "1/3", "2/3", 0.8663], ["Mn", "1c", "2/3", "1/3", 0.4319], ["Mn", "1c", "2/3", "1/3", 0.9317], ["Mn", "3d", 0.4948, 0.5052, 0.1815], ["Mn", "3d", 0.839, 0.161, 0.6842]], "relaxed_in": "r²SCAN", "starting_structure": "a calculated one, made by putting other elements into a structure from the Materials Project or the Crystallography Open Database and relaxing it with the learned potential PET-OMat"}, "values": {"filled_shells": {"Ta 5d": {"electrons_per_atom": 4.2, "centre_eV": -2.26, "lower_mark_eV": -4.6, "upper_mark_eV": -0.5}, "Mn 3d": {"electrons_per_atom": 5.7, "centre_eV": -2.8, "lower_mark_eV": -4.4, "upper_mark_eV": -0.9}}, "states_at_the_fermi_level_per_eV_per_atom": 0.62, "mean_states_per_eV_per_atom_in_ranges_from_the_fermi_level": {"−1.5 to 0 eV": 0.97, "−0.3 to 0 eV": 0.57, "0 to 0.3 eV": 0.77, "0 to 1.5 eV": 1.06}, "shares_at_the_fermi_level_percent": {"Mn 3d": 60, "Ta 5d": 28, "the rest": 12}, "states_at_the_fermi_level_per_eV_per_atom_of_its_element": {"Ta 5d": 0.69, "Mn 3d": 0.49}}, "ground_state": {"method": "r²SCAN", "program": "our DFT code", "energy_above_hull_meV_per_atom": 27, "magnetic_order": "antiferromagnetic"}, "notes_on_the_results": {"notes": ["Within 1.5 eV of the Fermi level the density of states, per eV and atom and averaged over about 0.1 eV, is highest (1.25) at −1.35 eV. Within 1.5 eV of the Fermi level it is lowest (0.55) at −0.25 eV.", "The remaining notes are on the crystal's structure and ground state.", "In its magnetic order, a distortion strains the crystal by up to 1.5% and shifts atoms by up to 0.09 Å, which is averaged out in the structure that is given."]}, "run_times": {"this_property": ["Our DFT code, r²SCAN single point with density of states (24 atoms, 175 k-points, 936-point k-mesh for the density of states, spin-polarised): 10 min on 16 vCPUs (AMD EPYC)."]}}